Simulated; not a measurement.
{"subject": "Segregation of O as an interstitial to the coincidence interface of tetragonal MoSi2(110) with bcc Ta(110)", "series": ["Guests as interstitials at the coincidence interface of tetragonal MoSi2(110) with bcc Ta(110), in which the guest changes", "O as an interstitial at the interfaces of MoSi2 (C11b), in which the other material or the faces that meet changes"], "method": "Plane-wave PAW r²SCAN, at a cutoff of 540 eV, with no spin–orbit coupling, zero-point energy or entropy. The periodic cell has 164 sites and one guest for every 1.06 nm² of the interface, 9.1 Å from its images. Its size is fixed, and its second interface, whose atoms are held, is 13.6 Å away across the MoSi2. The learned potential PET-MAD proposed forms at the interface from 66 starts. r²SCAN relaxed 6 of those forms, mostly the likeliest to be lowest. The perfect crystal, in a cell of 81 sites, was searched likewise. Throughout, the perfect crystal included, the guest is an added atom. It may prefer another sort of site, which isn't compared here. A guest beside a vacancy wasn't tried, and a large one may lie lower there. Nor was it tried on the sites of the Ta or inside that, where it may lie lower. Relaxations ran to 0.015 eV/Å, looser than the program's default, on 4 k-points with a Gaussian smearing of 0.25 eV. Each energy is a single point on 22 k-points, at a smearing of 0.15 eV, with a search for lower electronic states, extrapolated to no smearing. In those the program solves a few k-points and interpolates to the rest, which isn't its default, and the search's trials take a coarser mesh. The other cells' meshes are about as dense. The other methods are such single points on r²SCAN's lowest structures, scaled to their own volume of MoSi2: PBEsol (510 eV, lengths × 0.9978) and RPBE (510 eV, lengths × 1.0101). Neighbours are an element's atoms up to 1.25 times as far as its nearest. A segregation energy is a form's energy less that of the guest's lowest form in the perfect crystal, so a negative one means that the interface binds it. The perfect crystal's lowest form was also relaxed in r²SCAN in a cell of 432 sites. That changes its lowest energy by -0.08 eV in r²SCAN, -0.08 eV in PBEsol and -0.08 eV in RPBE, and the segregation energies count from there. Whether the guest would dissolve or precipitate isn't tested.", "known_errors": "In our tests on 6 cases at interfaces, twice the area moved the lowest segregation energy by 0.04 eV on average (8% of the mean size, and at most 0.11 eV), and the change in the work of separation by 0.07 eV on average (8% of the mean size, and at most 0.18 eV). Harder searches on other potentials found a form over 0.05 eV lower, in the bulk or at the interface, in none of 20 random cases, and on the faces in 4 of 20. None of those tests had a compound wire or SiO2. An added guest in a conducting compound has many forms. In MoSi2 and WSi2 a defect's energy can converge slowly with the cell's size. So a weak binding's sign may differ at a lower coverage. ", "lab_check": "Too few measurements could be compared to pass or fail our segregation energies at interfaces. Against the only one, a loosely measured enthalpy at Al's interface with Al₂O₃, r²SCAN bound the guest too weakly, by 57% of the measured size.", "clean_interface": {"method": "r²SCAN", "surface_cells_of_wire_and_partner": [3, 7], "angle_between_their_shortest_lattice_vectors_deg": 24.7, "wire_strain_percent": 0, "partner_principal_strains_percent": [1.4, -3.1], "wire_thickness_A": 13.6, "partner_thickness_A": 9.4, "wire_atoms_in_a_full_layer": 18, "wire_atoms_added_at_the_interface": 0, "wires_outer_layers": [{"atoms": 18, "spacing_from_the_partners_first_layer_A": 2.33}], "pairs_across_the_interface": {"Mo-Ta": {"shortest_A": 2.72, "within_3.89_A": {"pairs_per_nm2": 18.8, "mean_A": 3.07}}, "Si-Ta": {"shortest_A": 2.63, "within_3.37_A": {"pairs_per_nm2": 26.4, "mean_A": 2.77}}}, "work_of_separation_J_m2": 4.39, "work_of_parting_one_layer_within_the_wire_J_m2": 3.89, "found_by": "learned potentials' searches over translations and the number of the wire's formula units, with the lowest forms relaxed in r²SCAN. The orientation and termination were chosen, and the interface was kept sharp."}, "in_the_perfect_crystal": [{"form": "interstitial", "r²SCAN": {"nearest_site_of_the_clean_cell_A": 1.65, "guest_to_neighbours_A": {"Si": [1.79, 1.79], "Mo": [2.04, 2.04]}, "guest_Voronoi_volume_A3": 8.7, "largest_move_of_the_host_A": 0.22, "guest_Bader_charge_e": -1.67}}, {"form": "interstitial", "r²SCAN": {"nearest_site_of_the_clean_cell_A": 1.19, "guest_to_neighbours_A": {"Si": [1.6, 1.74], "Mo": [1.98]}, "guest_Voronoi_volume_A3": 9.4, "largest_move_of_the_host_A": 0.45, "guest_Bader_charge_e": -1.73, "above_the_lowest_eV": 0.14}}], "at_the_interface": [{"form": "interstitial, 1.5 Å from the plane, towards the Ta", "such_places_per_nm2": 1.88, "r²SCAN": {"nearest_site_of_the_clean_cell_A": 1.73, "guest_to_neighbours_A": {"Ta": [2.01, 2.01, 2.06, 2.22, 2.23]}, "guest_Voronoi_volume_A3": 10.8, "largest_move_of_the_host_A": 0.28, "guest_Bader_charge_e": -1.38, "segregation_energy_eV": -5.04}}, {"form": "interstitial, 1.5 Å from the plane, towards the Ta", "such_places_per_nm2": 3.77, "r²SCAN": {"nearest_site_of_the_clean_cell_A": 1.59, "guest_to_neighbours_A": {"Ta": [2.01, 2.03, 2.06, 2.2, 2.22]}, "guest_Voronoi_volume_A3": 10.7, "largest_move_of_the_host_A": 0.44, "guest_Bader_charge_e": -1.38, "segregation_energy_eV": -4.86}}, {"form": "interstitial, 1.5 Å from the plane, towards the Ta", "such_places_per_nm2": 3.77, "r²SCAN": {"nearest_site_of_the_clean_cell_A": 1.72, "guest_to_neighbours_A": {"Ta": [2.01, 2.02, 2.03, 2.25, 2.27]}, "guest_Voronoi_volume_A3": 11.0, "largest_move_of_the_host_A": 0.29, "guest_Bader_charge_e": -1.39, "segregation_energy_eV": -4.85}}, {"form": "interstitial, 1.6 Å from the plane, towards the Ta", "such_places_per_nm2": 3.77, "r²SCAN": {"nearest_site_of_the_clean_cell_A": 1.6, "guest_to_neighbours_A": {"Ta": [2.01, 2.02, 2.03, 2.2, 2.21]}, "guest_Voronoi_volume_A3": 10.8, "largest_move_of_the_host_A": 0.41, "guest_Bader_charge_e": -1.39, "segregation_energy_eV": -4.39}}, {"form": "interstitial, 0.2 Å from the plane, towards the Ta", "such_places_per_nm2": 3.77, "r²SCAN": {"nearest_site_of_the_clean_cell_A": 1.5, "guest_to_neighbours_A": {"Si": [1.76], "Ta": [2.12, 2.13, 2.17], "Mo": [2.3]}, "guest_Voronoi_volume_A3": 10.2, "largest_move_of_the_host_A": 0.26, "guest_Bader_charge_e": -1.53, "segregation_energy_eV": -3.36}}], "lowest_form": {"segregation_energy_eV": {"r²SCAN": -5.04, "PBEsol": -4.69, "RPBE": -4.48}, "agreement": "The methods agree on the sign. In r²SCAN, PBEsol and RPBE the interface binds the guest. They span 0.56 eV, or 11% of the largest."}, "cohesion": {"method": "The cell is parted between its two materials by 13 Å of vacuum, with a dipole correction, and relaxed. The change in the work of separation is the guest's energy on the faces less that in its lowest form at the interface (Rice and Wang's measure), so a positive one strengthens it and a negative one embrittles it. This is ideal brittle parting, with no plasticity, and it matters only as far as the guest gathers there. r²SCAN relaxed 2 of the potential's forms on the faces. The two materials stay joined at the cell's second interface.", "lab_check": "This sort missed its lab check, of the sign of a guest's effect on adhesion. With the guest in the lowest form that counted on either face, r²SCAN (in some cases r²SCAN+rVV10) had the right sign in 12 of 13 cases where it lowers a measured adhesion, and in 6 of 11 where it raises one (3 of 11 before we found values on oxides' faces unsound, and stopped counting them). With the guest kept on the wire's face those were 9 of 13 and 9 of 11. Most of the measurements are loose, and a bare face can be far more reactive than a real one.", "with_the_guest_on_the_face_of_the_wire": {"form": "added, 1.1 Å beyond the outermost plane of the face of MoSi2", "r²SCAN": {"guest_to_neighbours_A": {"Si": [1.79, 1.79], "Mo": [2.38, 2.88]}, "largest_move_of_the_host_A": 0.08, "guest_Bader_charge_e": -1.59, "change_in_work_function_eV": 0.14, "segregation_energy_eV": -4.67}, "change_in_work_of_separation_eV_per_guest": {"r²SCAN": 0.37, "PBEsol": 0.31, "RPBE": 0.03}, "at_this_coverage": {"r²SCAN": {"J_m2": 0.06, "percent_of_the_clean_work": 1.3}}, "agreement": "In r²SCAN and PBEsol it raises the work of this parting, which isn't the easiest. In RPBE the value is within 0.05 eV of zero. They span 0.34 eV, or 92% of the largest."}, "with_the_guest_on_the_face_of_the_other_material": {"form": "added, 1.1 Å beyond the outermost plane of the face of Ta", "r²SCAN": {"guest_to_neighbours_A": {"Ta": [2.04, 2.04, 2.09]}, "largest_move_of_the_host_A": 0.2, "guest_Bader_charge_e": -1.27, "change_in_work_function_eV": -0.11, "segregation_energy_eV": -6.32}, "change_in_work_of_separation_eV_per_guest": {"r²SCAN": -1.29, "PBEsol": -1.15, "RPBE": -1.44}, "at_this_coverage": {"r²SCAN": {"J_m2": -0.19, "percent_of_the_clean_work": -4.4}}, "agreement": "The methods agree on the sign. In r²SCAN, PBEsol and RPBE it lowers the work of separation of the interface. They span 0.29 eV, or 20% of the largest."}, "notes_on_the_results": {"doubts": ["The clean MoSi2 parts more easily within itself, so this isn't where the joint would break, and its own atoms may also gain by staying on the other face."]}}, "structure": {"about": "The lowest form at the interface, relaxed in r²SCAN, in Å, from the guest outwards. The interface is normal to z.", "cell": [[-4.539, 7.837, 0.0], [-9.013, -7.837, 0.0], [0.0, 0.0, 23.066]], "atoms": "O 0.00 0.00 0.00; Ta 1.67 1.06 -0.36; Ta -1.67 -1.07 -0.36; Ta 0.00 0.00 2.06; Ta -1.10 1.90 -0.37; Ta 1.10 -1.90 -0.37; Si 0.05 1.26 -2.71; Si -0.04 -1.26 -2.71; Ta -2.59 1.10 2.06; Ta 2.59 -1.10 2.06; Ta -0.31 -2.83 2.06; Ta 0.31 2.83 2.06; Mo -2.26 0.06 -2.75; Mo 2.27 -0.06 -2.75; Ta -2.91 -1.71 2.13; Ta 2.91 1.71 2.13; Ta 4.10 -0.19 -0.32; Ta -4.11 0.19 -0.32; Ta 1.81 3.79 -0.34; Ta -1.81 -3.79 -0.34; Si -2.31 -2.50 -2.60; Si 2.32 2.50 -2.60; Si -2.28 2.69 -2.63; Si 2.29 -2.69 -2.63; Ta -1.44 -0.86 4.44; Ta 1.44 0.86 4.44; Mo 0.02 3.88 -2.74; Mo -0.01 -3.88 -2.74; Ta -0.84 4.83 -0.35; Ta 0.84 -4.83 -0.35; Ta 1.13 -1.95 4.39; Ta -1.13 1.95 4.39; Ta 2.27 -3.92 2.06; Ta 4.37 2.55 -0.24; Ta -4.37 -2.55 -0.24; Si -1.13 0.66 -4.94; Si 1.14 -0.66 -4.94; Si -4.51 -1.27 -2.62; Si 4.52 1.27 -2.62; Mo -1.13 -1.94 -4.93; Mo 1.14 1.94 -4.93; Si -4.55 1.45 -2.58; Si 4.57 -1.45 -2.58; Ta -5.48 -0.56 2.11; Ta 5.48 0.56 2.11; Ta -3.20 -4.49 2.10; Ta 3.20 4.49 2.10; Ta -4.02 0.27 4.39; Ta 4.02 -0.27 4.39; Ta -1.75 -3.65 4.39; Ta 1.75 3.66 4.39; Si -3.39 -0.63 -4.91; Si 3.39 0.63 -4.91; Ta -0.61 -5.61 2.09; Ta 0.61 5.61 2.09; Si -1.14 3.27 -4.93; Si 1.15 -3.27 -4.93; Si -2.25 -5.20 -2.64; Si 2.27 5.20 -2.64; Mo -3.40 1.98 -4.93; Mo 3.41 -1.98 -4.93; Ta 0.84 -4.76 4.41; Mo -4.50 -3.92 -2.69; Ta -0.85 4.76 4.41; Ta -4.35 -2.52 4.40; Ta 4.34 2.52 4.40; Si -3.39 -3.25 -4.90; Si 3.40 3.25 -4.90; Si -1.12 -4.55 -4.92; Si 1.13 4.55 -4.92; Ta 2.07 6.47 -0.25; Ta -2.07 -6.47 -0.25; Ta 0.00 0.00 6.83; Mo -6.77 0.00 -2.68; Si 0.01 1.31 -7.18; Si -0.01 -1.31 -7.18; Ta 2.56 -1.03 6.81; Ta -2.57 1.04 6.81; Ta -0.30 -2.88 6.81; Ta 0.29 2.89 6.81; Si -5.65 0.67 -4.89; Si 5.66 -0.67 -4.89; Mo -2.26 0.00 -7.18; Mo 2.27 0.00 -7.18; Ta -2.92 -1.78 6.79; Ta 2.92 1.78 6.79; Mo -5.63 -1.96 -4.89; Si -2.24 -2.61 -7.18; Si 2.25 2.61 -7.18; Si -2.28 2.61 -7.18; Si 2.28 -2.61 -7.18; Ta -2.06 -6.44 4.40; Ta 2.06 6.44 4.40; Mo 0.01 -3.92 -7.18; Mo 0.00 3.92 -7.18; Ta 2.27 -3.92 6.83; Mo -3.37 -5.88 -4.89; Si -4.51 1.31 -7.17; Si 4.52 -1.31 -7.17; Si -4.52 -1.31 -7.17; Si 4.53 1.31 -7.17; Ta 5.47 0.59 6.72; Ta -5.47 -0.59 6.72; Ta -3.20 -4.51 6.72; Ta 3.20 4.51 6.72; Ta -0.65 -5.70 6.79; Ta 0.65 5.70 6.79; Si -2.26 -5.23 -7.17; Si 2.26 5.23 -7.17; Si 1.16 -0.72 9.11; Si -1.16 0.73 9.11; Mo -4.50 -3.92 -7.17; Mo -1.15 -1.90 9.20; Mo 1.15 1.90 9.20; Si -1.14 0.65 -9.44; Si 1.15 -0.65 -9.44; Si 3.44 0.51 9.03; Si -3.44 -0.50 9.03; Mo -1.13 -1.96 -9.43; Mo 1.13 1.96 -9.43; Si 1.11 -3.19 9.11; Si -1.11 3.19 9.11; Mo -6.77 0.00 -7.17; Mo 3.42 -2.02 9.20; Mo -3.42 2.02 9.20; Si -3.38 -0.65 -9.44; Si 3.38 0.65 -9.44; Si 1.13 -3.27 -9.44; Si -1.12 3.27 -9.44; Si -1.17 -4.42 9.03; Si 1.17 4.43 9.03; Mo -3.40 1.96 -9.43; Mo 3.40 -1.96 -9.43; Si -3.39 -3.22 9.09; Si 3.39 3.23 9.09; Si -1.11 -4.57 -9.44; Si 1.11 4.57 -9.44; Si -3.39 -3.27 -9.44; Si 3.40 3.27 -9.44; Si 5.66 -0.69 9.09; Si -5.66 0.70 9.09; Mo -5.64 -1.96 9.14; Si -5.66 0.65 -9.44; Si 5.67 -0.64 -9.44; Mo -5.64 -1.96 -9.44; Mo -3.37 -5.88 9.14; Si 0.00 -1.31 11.38; Si 0.00 1.31 11.38; Mo -2.27 0.02 11.38; Mo 2.27 -0.02 11.38; Mo -3.37 -5.88 -9.44; Si -2.26 -2.59 11.37; Si 2.26 2.59 11.37; Si 2.27 -2.61 11.38; Si -2.27 2.61 11.38; Mo 0.00 -3.90 11.38; Mo 0.00 3.90 11.38; Si -4.52 -1.29 11.35; Si 4.52 1.29 11.35; Si -4.53 1.33 11.37; Si 4.53 -1.32 11.37; Si -2.25 -5.21 11.35; Si 2.25 5.21 11.35; Mo -4.51 -3.92 11.34; Mo -2.24 -7.84 11.35"}, "run_times": ["relaxations with the learned potential PET-MAD, which propose the guest's sites, 3 runs (81 to 164 atoms): 117 to 534 s each on 16 vCPUs (AMD EPYC, Intel Xeon).", "r²SCAN relaxation, 12 runs (81 to 165 atoms): 50 to 657 s each on 8 vCPUs (AMD EPYC, Intel Xeon).", "r²SCAN single point, with a search for lower electronic states, in the DFT code, 5 runs (81 to 82 atoms): 267 to 437 s each on 8 vCPUs (AMD EPYC).", "PBEsol stresses of the perfect crystal, for its lattice, in the DFT code (3 atoms): 20 s on 16 vCPUs (AMD EPYC).", "PBEsol single point, with a search for lower electronic states, in the DFT code, 4 runs (81 to 82 atoms): 125 to 253 s each on 8 vCPUs (AMD EPYC).", "RPBE stresses of the perfect crystal, for its lattice, in the DFT code (3 atoms): 19 s on 16 vCPUs (AMD EPYC).", "RPBE single point, with a search for lower electronic states, in the DFT code, 4 runs (81 to 82 atoms): 143 to 227 s each on 8 vCPUs (AMD EPYC).", "r²SCAN relaxation, in which at least one calculation stopped for want of memory, 6 runs: 662 to 1,583 s each on 8 vCPUs (AMD EPYC, Intel Xeon).", "r²SCAN relaxation, 9 runs (164 to 165 atoms): 13 to 22 s each on one H200.", "r²SCAN relaxation (165 atoms): 1,111 s on 16 vCPUs (Intel Xeon).", "r²SCAN single point, with a search for lower electronic states, in the DFT code, 9 runs (164 to 165 atoms): 58 to 149 s each on one H200.", "PBEsol single point, with a search for lower electronic states, in the DFT code, 5 runs (164 to 165 atoms): 28 to 45 s each on one H200.", "RPBE single point, with a search for lower electronic states, in the DFT code, 5 runs (164 to 165 atoms): 30 to 50 s each on one H200.", "rev-vdW-DF2 stresses of the perfect crystal, for its lattice, in the DFT code (3 atoms): 36 s on 16 vCPUs (Intel Xeon).", "rev-vdW-DF2 single point, with a search for lower electronic states, in the DFT code, 2 runs (81 to 82 atoms): 183 to 313 s each on 8 vCPUs (AMD EPYC, Intel Xeon).", "r²SCAN relaxation (433 atoms): 20 s on one H100.", "r²SCAN single point, with a search for lower electronic states, in the DFT code, 2 runs (432 to 433 atoms): 61 to 83 s each on one H100.", "PBEsol single point, with a search for lower electronic states, in the DFT code, 2 runs (432 to 433 atoms): 28 to 42 s each on one H100.", "RPBE single point, with a search for lower electronic states, in the DFT code, 2 runs (432 to 433 atoms): 34 to 42 s each on one H100.", "rev-vdW-DF2 single point, with a search for lower electronic states, in the DFT code, 2 runs (432 to 433 atoms): 29 to 45 s each on one H100."]}